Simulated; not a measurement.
{"formula": "KCu4AsS4", "space_group": "P2_1", "property": "point defect", "of": {"defect": "interstitial S"}, "method": {"name": "r²SCAN supercell at one k-point, searched from several starting structures in PBEsol, corrected for its size, and set against HSE06's band edges", "program": "VASP 6.6.1, with our DFT code for the band edges and the permittivity, and pydefect 0.10.1 for the correction"}, "notes": ["Charges from +2 to −2 were calculated, in a supercell of 80 atoms whose images lie 12.1 Å apart. There, at one mean-value k-point, away from Γ, VASP relaxed 16 defect structures with PBEsol, and then, with r²SCAN, the best at each charge that the defect held. A relaxation stops, often at its first step in the second functional, once it is predicted to gain under 4 meV more in the first or 8 meV in the second, and that gain is counted. One that runs out of steps may have up to 50 meV left. The size correction (after Kumagai and Oba) uses a static permittivity of 9.0 to 13.6 by axis.", "Each charge's spin was chosen at a k-point that splits degenerate levels, and in PBEsol unless another came close there, so a higher one may be the true one. Only its likeliest places were calculated, so a lower one may have been missed. Only the nearest neighbours are listed, so longer bonds may be left out.", "The remaining notes are on the crystal's structure and ground state.", "r²SCAN puts Cu's and Ag's filled d levels too high, so such a compound's gap is typically 0.6 to 1.1 eV too narrow, and can close."], "caution": "Some of these results are doubtful; see the notes after them.", "structure": {"cell": {"a": 6.498, "b": 6.388, "c": 9.571, "beta": 102.97}, "sites": [["K", "2a", 0.1749, 0, 0.1363], ["Cu", "2a", 0.1347, 0.4907, 0.3889], ["Cu", "2a", 0.2065, 0.143, 0.5462], ["Cu", "2a", 0.4242, 0.1156, 0.8739], ["Cu", "2a", 0.48, 0.8543, 0.514], ["As", "2a", 0.3014, 0.6392, 0.7474], ["S", "2a", 0.0375, 0.4421, 0.6017], ["S", "2a", 0.1138, 0.9059, 0.8082], ["S", "2a", 0.3438, 0.4379, 0.9481], ["S", "2a", 0.4391, 0.622, 0.341]], "relaxed_in": "r²SCAN", "starting_structure": "a measured one from the Crystallography Open Database"}, "values": {"host_band_gap_eV": 2.25, "stable_charges": [0, -2], "further_charges_may_be_stable": true, "transition_levels": [{"charges": "0/-2", "above_valence_band_eV": 1.51, "below_conduction_band_eV": 0.74}], "formation_energy_with_fermi_level_at_valence_band_top_eV": {"0": 1.42, "-2": 4.43}, "formation_energy_with_fermi_level_in_mid_gap_eV": 1.42, "growth_for_these_energies": {"favours_the_defect": "most", "chemical_potentials_from_elements_at_0_K_eV": {"S": -0.6}, "in_equilibrium_with": ["the phases into which the crystal would decompose, in its place", "solid Cu₉As₄S₁₂ (structure by analogy)", "solid CuAsS from the Materials Project", "solid KCu₂S₂ from the Materials Project", "solid KCu₃S₂ (structure by analogy)"]}}, "ground_state": {"method": "r²SCAN", "program": "our DFT code", "energy_above_hull_meV_per_atom": 21, "magnetic_order": "none"}, "notes_on_the_results": {"notes": ["Aligned by the mean electrostatic potential, HSE06's valence-band top lies 0.67 eV below r²SCAN's, and its conduction-band bottom 0.13 eV above r²SCAN's, whose gap is 1.44 eV with the supercell's settings. Unless it is said below, a deep level stays put while those edges move, so its depth changes by that edge's shift.", "The level (0/−2) takes more than one electron at once (negative U), and there the charge −1 lies 0.97 eV higher. It isn't clear whether one of its orbitals shifts with a band edge from r²SCAN to HSE06, which leaves its donor level (between 1.69 and 2.25 eV below the conduction-band bottom) unsettled.", "At a charge of −2, it has 1 As at 2.16 Å, 2 Cu at 2.38 Å and 1 K at 3.00 Å, and one S atom has moved 1.2 Å away from it. At a charge of 0, it has 1 S at 2.02 Å and 1 Cu at 2.32 Å, and one S atom has moved 0.8 Å away from it. At a charge of +1, with one unpaired electron and 34% of the atoms' spin on one Cu and one S, it has 1 S at 2.00 Å and 1 Cu at 2.27 Å, and one S atom has moved 0.8 Å away from it.", "These energies put the crystal 21 meV per atom above its competing phases of other formulas, which is within the functional's error, so it is taken as level with them, which narrows the chemical potentials' range or fixes them. From its element at 0 K, whatever else that would form, it costs 0.60 eV less.", "At a charge of +1 the defect can capture an electron from the conduction-band bottom, which frees 1.69 eV. Its luminescence isn't settled, since its level (+1/0) turns on whether one of its orbitals moves with a band edge, which is in doubt, so these numbers are only for information. The atoms then move, by 1.6 amu^½ Å in mass-weighted distance, and give 0.12 eV to phonons, so the emission peaks at 1.57 eV. Of that relaxation, 0.06 eV is the correction for the cell's size, mostly for the ions' polarisation beyond it. The motion and its forces are only those within the cell. They relax too little within the cell for the phonons' energy to be told from noise, but by a classical estimate the band is 0.18 eV wide at half its height at 300 K. As it came, that energy is 31 meV, for a Huang–Rhys factor of 3.8, which is only for information. The two states' parabolas cross 5.2 eV up, which is the classical barrier to capture without light. Any error in HSE06's gap passes into these energies.", "The energy at a charge of +1 turns on whether one of its orbitals shifts with a band edge from r²SCAN to HSE06, so neither that nor its levels are settled. Whether a charge more positive than 0 is stable isn't known, since that turns on an energy that this method can't give.", "These numbers aren't settled, and are only for information. With the Fermi level at the valence-band top, the formation energy came out at 1.98 eV at a charge of +2, 0.85 eV at +1 and 3.90 eV at −1. Counted from the valence-band top, the runs put the level (+1/0) at 0.56 eV.", "With the Fermi level less than 0.03 eV below the conduction-band bottom its energy is below zero, so it would form until it had pushed the Fermi level back."], "on_the_method": {"known_error": "This sort of defect wasn't checked systematically, but donors' levels deeper than 0.1 eV were 0.4 eV from measured ones on average, and anion vacancies' 0.6 eV; formation energies were 0.5 eV off for Schottky and Frenkel pairs, nearly all in halides, and a like calculation of neutral oxygen vacancies was 0.8 eV off."}}, "run_times": {"this_property": ["Our DFT code, r²SCAN single point (20 atoms, 24 k-points): 24 s on 4 vCPUs (AMD EPYC).", "Our DFT code, HSE06 single point with band energies (20 atoms, 48 k-points, bands at 4 k-points): 4.7 min on 32 vCPUs (AMD EPYC).", "Our DFT code, r²SCAN single point with band energies (20 atoms, 48 k-points, bands at 4 k-points): 16 s on 4 vCPUs (AMD EPYC).", "Our DFT code, r²SCAN DFPT Γ-point phonons, permittivity and Born charges with their ground state (20 atoms, 60 k-points, further k-points of its own for the field's response): 3.3 min on 16 vCPUs (AMD EPYC).", "pydefect, finite-size charge corrections, 16 runs: 2 to 3 s each on 4 vCPUs, summing to 38 s.", "Its runs, timed or not, include those on the perfect crystal, and any on an element, but not those behind its hull of competing phases."]}}